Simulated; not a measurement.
{"formula": "LuBiO3", "space_group": "R3c", "property": "effective masses", "method": {"name": "r²SCAN without spin–orbit coupling or phonons, as the bare bands' conductivity masses, averaged over each edge's carriers at 300 K", "program": "The DFT code and BoltzTraP2 26.3.1"}, "notes": ["A carrier's mass is the harmonic mean over directions.", "The distance to the next band is the least at one k-point, among the states within 0.1 eV of the edge.", "Spin–orbit coupling on its heavy atoms can change the masses markedly.", "r²SCAN puts lutetium's filled 4f level too high, so it may form the valence top here or mix into it, where a real crystal's doesn't.", "Coordinates of k are in the reciprocal axes of the conventional cell.", "The remaining notes are on the crystal's structure and ground state.", "With spin–orbit coupling a gap in r²SCAN is usually too narrow, so it needn't be nearer the real one than the gap without."], "caution": "Some of these results are doubtful; see the notes after them.", "structure": {"cell": {"a": 5.955, "c": 14.895}, "sites": [["Lu", "6a", 0, 0, 0], ["Bi", "6a", 0, 0, 0.2121], ["O", "18b", 0.0369, 0.4258, 0.2755]], "relaxed_in": "r²SCAN", "starting_structure": "a calculated one from the Materials Project"}, "values": {"electron_mass_mₑ": 0.77, "electron_masses_by_direction_mₑ": {"in the ab plane": 0.83, "along c": 0.67}, "electron_density_of_states_mass_mₑ": 1.6, "effective_density_of_conduction_states_at_300_K_per_cm3": 5.3e+19, "conduction_bottom_at": "zone-boundary point k = (0, 0.5, 1)", "distance_to_the_next_conduction_band_eV": 0.73, "hole_mass_mₑ": 3.4, "hole_masses_by_direction_mₑ": {"in the ab plane": 3.2, "along c": 3.6}, "hole_density_of_states_mass_mₑ": 14, "effective_density_of_valence_states_at_300_K_per_cm3": 1.2e+21, "valence_top_at": "zone-boundary point k = (0, 0, 1.5)", "distance_to_the_next_valence_band_eV": 0.0}, "ground_state": {"method": "r²SCAN", "program": "dft", "energy_above_hull_meV_per_atom": 42, "magnetic_order": "none"}, "notes_on_the_results": {"notes": ["Two bands meet at the valence top.", "The remaining notes are on the crystal's structure and ground state.", "Another structure of this formula, one built by analogy in space group C2/c, lies 11 meV per atom below the crystal.", "Without spin–orbit coupling, a wide gap in r²SCAN of an oxide of Bi is typically within about 10% of the measured edge of absorption."], "on_the_method": {"known_error": "We have no test on bands as narrow as its holes', whose masses depend strongly on the functional, and whose real carriers often hop as small polarons."}}, "run_times": {"this_property": ["r²SCAN single point with band energies, 3 runs (10 atoms, 4×4×4 k-mesh): from 6 s (bands at 1 k-point) to 21 s (bands at 112 k-points) on 4 vCPUs (AMD EPYC), summing to 40 s.", "r²SCAN single point with band energies, 4 runs (10 atoms, 4×4×4 k-mesh): from 8 s (bands at 275 k-points) to 17 s (bands at 320 k-points) on 16 vCPUs (AMD EPYC), summing to 53 s.", "BoltzTraP2, band interpolation and Boltzmann transport (10 atoms, 3 bands, 652 irreducible k-points): 26 s on 4 vCPUs (AMD EPYC).", "Together these used 19 vCPU-minutes."]}}